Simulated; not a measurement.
{"reaction": "InMeCl2 → InMeCl + Cl", "what": "Loss of Cl from dichloro(methyl)indium as a radical, in the gas", "ligands": {"Me": "methyl"}, "about": "Each species is calculated as one uncharged molecule in vacuum, in its lowest form found, whatever its form in a real solid, liquid or vapour. Molecules are chosen to fill series, and some have never been made.", "series": ["Loss of Cl from MMeCl2 as a radical, in the gas", "Loss of X from InMeX2 as a radical, in the gas", "Loss of Cl from InCl2Z as a radical, in the gas", "Loss of Cl from InClₙMe₃₋ₙ as a radical, in the gas"], "method": {"program": "The DFT code, in Gaussian basis sets, with all electrons and scalar relativity (X2C).", "structures": "Shapes, conformers and spins were searched with the learned potential OrbMol-v2. The lowest few of each spin were then relaxed in PBE0-D3(BJ), which also gave the harmonic vibrations. That used x2c-TZVPPall on C and H, and the energies' basis on other atoms.", "energies": "Single points on those structures, each with a search for lower electronic states, in x2c-TZVPPall (quadruple zeta from K on) with added diffuse functions, and with no counterpoise correction. Open shells are unrestricted, and so is a singlet where that lowers it. Each species has the spin that is lowest in ωB97M-V, which is the main method. ωB97M(2) is a double hybrid.", "CCSD(T)": "On restricted Hartree–Fock orbitals, in x2c-TZVPPall, plus MP2's change on going to x2c-QZVPPall with added diffuse functions. Hf to Hg instead have cc-pwCVTZ-PP and cc-pwCVQZ-PP, with core potentials. The valence is correlated, with any shells just under it, and the rest is frozen. It isn't extrapolated to a complete basis.", "thermal_terms": "An ideal gas at 1 bar, of rigid rotors with PBE0-D3(BJ)'s unscaled harmonic vibrations. The entropy of modes under about 100 cm⁻¹ is damped by Grimme's formula. Only one conformer counts, so entropies and free energies of floppy molecules are rough. All the methods share these terms, and the spin–orbit shift.", "charges_and_bond_orders": "Intrinsic charges and spin populations come from the DFT code's own form of intrinsic atomic orbitals, and bond orders are Wiberg–Mayer indices in similar orbitals.", "spin_orbit_coupling": "Its shift is that of self-consistent two-component PBE0, in a triple-zeta basis with spin–orbit core potentials on heavy atoms. A light degenerate radical has its first-order lowering instead, and a free F, Cl or Br atom has its hydride's shift plus that lowering (an atom's from the DFT code's built-in PBE atom)."}, "check_against_measurements": "This reaction counts as unchecked, as the check had too few cases like it. On 36 measured main-group bond enthalpies (nearly all to H, halogens or alkyls, and none of them to Ga or In), ωB97M-V is off by a mean of 10 kJ/mol (3.1%), and passes the marks that were set beforehand.", "check_of_the_search": "Of 139 random reactions that were searched again, with 2.5 times the effort and other random starts, 0 of 263 species and 2 of 32 saddles came out over 4 kJ/mol lower. The largest fall in a barrier was 41 kJ/mol (13%). The reaction enthalpies moved by a mean of 0.1 kJ/mol (0.04%). That leaves out 1 whose repeat hadn't ended.", "products_less_reactants": {"enthalpy_at_298_K_kJ_per_mol": {"ωB97M-V": 388.6, "PBE0-D3(BJ)": 379.2, "r²SCAN-D4": 378.6, "ωB97M(2)": 386.2, "CCSD(T)": 378.8}, "agreement": "The 5 values agree on its sign. They span 10 kJ/mol, or 3% of ωB97M-V's.", "its_parts_kJ_per_mol": {"ωB97M-V electronic energy": 396.4, "spin–orbit shift": -3.7, "PBE0-D3(BJ) zero-point energy": -6.0, "heating to 298 K": 1.9}, "PBE0-D3(BJ)_entropy_at_298_K_J_per_mol_K": 132, "ωB97M-V_Gibbs_energy_at_1_bar_kJ_per_mol": {"298 K": 349, "500 K": 321, "700 K": 293}, "D3(BJ)_dispersion's_part_of_PBE0's_value_kJ_per_mol": 4.0}, "the_broken_bond_in_PBE0-D3(BJ)": {"ligand": "Cl", "distances_Å": {"In–Cl": 2.325}, "bond_order": 0.89, "relaxed_force_constant_N_per_m": 204, "ligand's_intrinsic_charge_e": -0.39, "ligand's_Bader_charge_e": -0.6, "electronic_energy_to_part_the_unrelaxed_fragments_kJ_per_mol": 394, "their_relaxation_afterwards_kJ_per_mol": {"the rest": -8, "the ligand": 0}}, "ceilings_on_the_rate": {"method": "A rough ceiling, as no path was searched: the equilibrium constant, times the rate at which the two products would rejoin if every collision of hard spheres 5 Å across did so, and at most kT/h. A barrier to rejoining, a change of spin or the need to line up makes the real rate lower, perhaps by powers of ten. It's the forward rate alone, in the high-pressure limit, so a small molecule at a reactor's pressure can be far slower, and a surface far faster. The rates aren't checked against measurements, and an error of 10 kJ/mol changes one 8-fold at 300 °C. The methods share their entropies, whose error can be tenfold too, and isn't in the spread.", "200 °C": {"log10_of_the_rate_per_s": {"ωB97M-V": -26.0, "PBE0-D3(BJ)": -25.0, "r²SCAN-D4": -24.9, "ωB97M(2)": -25.8, "CCSD(T)": -25.0}, "spread_across_methods_in_powers_of_ten": 1.1, "in_ωB97M-V": {"set_by": "the products' parting", "ΔH_kJ_per_mol": 389, "log10_of_the_prefactor_of_exp(−ΔH/RT)_per_s": 16.9}}, "300 °C": {"log10_of_the_rate_per_s": {"ωB97M-V": -18.5, "PBE0-D3(BJ)": -17.7, "r²SCAN-D4": -17.6, "ωB97M(2)": -18.3, "CCSD(T)": -17.7}, "spread_across_methods_in_powers_of_ten": 0.9, "in_ωB97M-V": {"set_by": "the products' parting", "ΔH_kJ_per_mol": 389, "log10_of_the_prefactor_of_exp(−ΔH/RT)_per_s": 16.9}}, "400 °C": {"log10_of_the_rate_per_s": {"ωB97M-V": -13.3, "PBE0-D3(BJ)": -12.5, "r²SCAN-D4": -12.5, "ωB97M(2)": -13.1, "CCSD(T)": -12.5}, "spread_across_methods_in_powers_of_ten": 0.8, "in_ωB97M-V": {"set_by": "the products' parting", "ΔH_kJ_per_mol": 389, "log10_of_the_prefactor_of_exp(−ΔH/RT)_per_s": 16.9}}}, "species": [{"species": "InMeCl2", "name": "dichloro(methyl)indium", "formula": "CH3Cl2In", "spin": "singlet", "starts_relaxed": {"by the learned potential": 24, "by DFT, until clearly higher": 3}, "in_PBE0-D3(BJ)": {"bonds_to_the_centre": [{"ligand": "Me", "count": 1, "distances_Å": {"In–C": 2.126}, "bond_order": 0.88, "relaxed_force_constant_N_per_m": 205, "ligand's_intrinsic_charge_e": -0.24}, {"ligand": "Cl", "count": 2, "distances_Å": {"In–Cl": 2.325}, "bond_order": 0.89, "relaxed_force_constant_N_per_m": 204, "ligand's_intrinsic_charge_e": -0.39}], "angles_degrees": {"C–In–Cl": [124, 125], "Cl–In–Cl": [111]}, "centre's_charge_e": {"intrinsic": 1.01, "Bader": 1.46}, "dipole_moment_D": 3.7, "highest_filled_level_eV": -8.54, "orbital_gap_eV": 6.8, "zero_point_energy_kJ_per_mol": 99.1, "entropy_at_298_K_J_per_mol_K": 363, "strongest_harmonic_infrared_bands_[cm⁻¹,km/mol]": [[353, 28], [365, 78], [527, 16], [731, 21], [758, 43]], "atoms_Å": "In 0.000 0.000 0.000; C -1.185 0.655 1.639; H -1.102 -0.058 2.456; H -2.222 0.727 1.313; H -0.840 1.638 1.954; Cl 0.570 1.342 -1.811; Cl 0.891 -2.136 -0.217"}}, {"species": "InMeCl", "name": "chloro(methyl)indium", "formula": "CH3ClIn", "spin": "doublet", "⟨S²⟩_in_ωB97M-V": 0.758, "starts_relaxed": {"by the learned potential": 24, "by DFT, until clearly higher": 3}, "in_PBE0-D3(BJ)": {"bonds_to_the_centre": [{"ligand": "Me", "count": 1, "distances_Å": {"In–C": 2.211}, "bond_order": 0.87, "relaxed_force_constant_N_per_m": 124, "ligand's_intrinsic_charge_e": -0.22}, {"ligand": "Cl", "count": 1, "distances_Å": {"In–Cl": 2.384}, "bond_order": 0.9, "relaxed_force_constant_N_per_m": 164, "ligand's_intrinsic_charge_e": -0.43}], "angles_degrees": {"C–In–Cl": [112]}, "centre's_charge_e": {"intrinsic": 0.65, "Bader": 0.9}, "centre's_intrinsic_spin_population": 0.62, "dipole_moment_D": 3.51, "highest_filled_level_eV": -6.01, "orbital_gap_eV": 2.75, "zero_point_energy_kJ_per_mol": 93.1, "entropy_at_298_K_J_per_mol_K": 331, "strongest_harmonic_infrared_bands_[cm⁻¹,km/mol]": [[318, 63], [415, 11], [686, 16], [1096, 12], [1435, 5]], "atoms_Å": "In 0.000 0.000 0.000; C 1.224 1.835 0.152; H 1.455 2.130 -0.871; H 0.680 2.613 0.679; H 2.131 1.549 0.684; Cl 1.157 -1.762 -1.113"}}, {"species": "Cl", "name": "chlorine atom", "formula": "Cl", "smiles": "[Cl]", "spin": "doublet", "⟨S²⟩_in_ωB97M-V": 0.752}], "run_times": ["search over shapes, conformers and spins, with the learned potential OrbMol-v2, 2 runs (6 to 7 atoms): 24 to 25 s each on 4 vCPUs (AMD EPYC).", "PBE0-D3(BJ) relaxations and vibrations, in the DFT code, 3 runs (1 to 7 atoms): 5 to 246 s each on 4 vCPUs (AMD EPYC, Intel Xeon).", "single points in four functionals, with PBE0's charges and bond orders, in the DFT code, 3 runs (1 to 7 atoms): 7 to 68 s each on 4 vCPUs (AMD EPYC, Intel Xeon).", "PBE0 single points without and with spin–orbit coupling, in the DFT code, 3 runs (2 to 7 atoms): 3 to 25 s each on 4 vCPUs (AMD EPYC).", "CCSD(T) in a triple-zeta basis, and MP2 in a quadruple-zeta one, in the DFT code, 2 runs (6 to 7 atoms): 39 to 41 s each on 8 vCPUs (AMD EPYC).", "CCSD(T) in a triple-zeta basis, and MP2 in a quadruple-zeta one, in the DFT code (1 atoms): 4 s on 4 vCPUs (AMD EPYC).", "PBE0-D3(BJ) single points of the two unrelaxed fragments, in the DFT code (6 atoms): 9 s on 4 vCPUs (AMD EPYC)."]}